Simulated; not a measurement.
{"formula": "PmPuBr5", "space_group": "P2_1/m", "property": "effective masses", "method": {"name": "r²SCAN+rVV10 without spin–orbit coupling or phonons, as the bare bands' conductivity masses, averaged over each edge's carriers at 300 K", "program": "Our DFT code and BoltzTraP2 26.3.1"}, "notes": ["A carrier's mass is the harmonic mean over directions.", "The distance to the next band is the least at one k-point, among the states within 0.1 eV of the edge.", "A density-of-states mass is that of one band with both spins which would hold as many carriers.", "Real 4f levels, which are left out, can lie within the gap, and then take the place of a band edge.", "The moments are held in their order, which a real crystal may have lost at 300 K. Another order, even of nearly the same energy, can halve or double a heavy mass.", "In reality an actinide's 5f bands are much changed by spin–orbit coupling and by correlation, which are left out, so the figures for any edge that is made of them are only a rough guide.", "Coordinates of k are in the reciprocal axes of the conventional cell.", "The remaining notes are on the crystal's structure and ground state.", "Pm is calculated as trivalent, with its 4f electrons held in the core, so their moment and levels are left out. Its PAW file is pslibrary's, regenerated with an added f projector that was set by agreement with VASP.", "A partly filled 5f shell has several states in r²SCAN, and a calculation can end in one that is up to 0.1 eV per atom above the lowest, with another gap and another ranking of the magnetic orders.", "r²SCAN puts the filled 5f levels of plutonium too high and the empty ones too low, so the real gap may be much wider than r²SCAN's, as it was by 1.5 to 2 eV in our tests of three dioxides. Spin–orbit coupling, which is left out, splits the 5f bands of plutonium, and may change the band gap markedly.", "r²SCAN+rVV10 can choose the wrong magnetic order, or give one to a crystal that really has none."], "caution": "Some of these results are doubtful; see the notes after them.", "structure": {"cell": {"a": 7.797, "b": 4.13, "c": 13.341, "beta": 88.87}, "sites": [["Pm", "2e", 0.077, 0.25, 0.1571], ["Pu", "2e", 0.5692, 0.25, 0.6562], ["Br", "2e", 0.1644, 0.25, 0.7787], ["Br", "2e", 0.1449, 0.25, 0.3727], ["Br", "2e", 0.4499, 0.25, 0.1764], ["Br", "2e", 0.6625, 0.25, 0.4311], ["Br", "2e", 0.8084, 0.25, 0.9888]], "relaxed_in": "r²SCAN+rVV10", "starting_structure": "a calculated one from the Alexandria database"}, "values": {"electron_mass_mₑ": 2.2, "electron_masses_by_direction_mₑ": {"along b": 0.82, "at 2° from the normal to the ab plane": 9.2, "at 2° from a": 31}, "electron_density_of_states_mass_mₑ": 2.9, "effective_density_of_conduction_states_at_300_K_per_cm3": 1.3e+20, "conduction_bottom_at": "near k = (0.3, 0, 0)", "distance_to_the_next_conduction_band_of_its_spin_eV": 0.0, "distance_to_the_conduction_bottom_of_the_other_spin_eV": 0.38, "hole_mass_mₑ": 8.7, "hole_masses_by_direction_mₑ": {"along b": 4.3, "normal to the bc plane": 13, "along c": 28}, "hole_density_of_states_mass_mₑ": 5.2, "effective_density_of_valence_states_at_300_K_per_cm3": 3e+20, "valence_top_at": "zone-boundary point k = (0.5, 0, 0.5)", "distance_to_the_next_valence_band_of_its_spin_eV": 0.0, "distance_to_the_valence_top_of_the_other_spin_eV": "over 3"}, "ground_state": {"method": "r²SCAN+rVV10", "program": "our DFT code", "energy_above_hull_meV_per_atom": 0, "magnetic_order_without_4f_moments": "ferromagnetic"}, "notes_on_the_results": {"notes": ["Holes, whose edge lies at the zone-boundary point k = (0.5, 0, 0.5): 4.32 mₑ along b, 12.9 normal to the bc plane and 27.9 along c, with a harmonic mean of 8.70. Their density-of-states mass, that of one band with both spins which would hold as many carriers as all their valleys do, is 5.24 mₑ. At the edge's own wavevector, the next band of its spin lies 0.03 eV lower. Among the states within 0.1 eV of the edge, that vertical distance falls to zero. The other spin's edge lies about 3.01 eV lower.", "HSE06 puts the conduction bottom at Γ, so the electrons' masses may differ from these.", "Spin–orbit coupling, which is left out, may take much of so narrow a gap or invert it, which would make these masses false.", "The remaining notes are on the crystal's structure and ground state.", "The crystal's strongest bonds, judged by their lengths, formed layers before its relaxation, and now form a three-dimensional network.", "The ground state's moments on plutonium are the spins alone, without the orbital moments that spin–orbit coupling brings. The real moments on plutonium, and their order, may be quite different, or they may vanish.", "A further run in VASP shows that spin–orbit coupling may open, close or invert a gap in the ground state."], "on_the_method": {"known_error": "We have no test on magnets or on bands as narrow as its holes', whose masses depend strongly on the functional, and whose real carriers often hop as small polarons."}}, "run_times": {"this_property": ["Our DFT code, r²SCAN+rVV10 single point with band energies, 6 runs (14 atoms, 216 k-points, spin-polarised): from 57 s (bands at 1 k-point) to 2.1 min (bands at 320 k-points) on 16 vCPUs (AMD EPYC), summing to 9.0 min.", "BoltzTraP2, band interpolation and Boltzmann transport (14 atoms, 11 bands, 403 irreducible k-points): 7 s on 4 vCPUs (AMD EPYC).", "Together these used 2.4 vCPU-hours."]}}